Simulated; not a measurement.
{"series": "Crystals of Hf with 2 ligands bound by 1 Cl, 2 ligands bound by 5 C", "what_changes": "the ligands, or the crystal's form", "about": "These values are gathered from the members' own records, and the series may have further members that aren't given here. A pair of members is compared in the methods that have both. The methods disagree on it if two put it in opposite orders, each by more than any stated margin, and it's otherwise too close to tell if one is within that margin. Signs are counted likewise. A percentage is null where the mean size is within the margin. Agreement between methods doesn't show that they're right.", "quantities": [{"quantity": "the static energy of sublimation, in kJ/mol", "methods_and_checks": ["Plane-wave PAW DFT in VASP 6.6.1, at 520 eV, without spin–orbit coupling. rev-vdW-DF2 relaxed the crystal, with its cell and in its starting symmetry unless a mode at Γ proved clearly unstable, and the free molecule. r²SCAN-D4, r²SCAN+rVV10 and, in all but the dearest crystals, PBE0-D4 are single points on those structures. The compound is taken to stay this crystal and to evaporate whole: melting, other crystal forms, the loss of a ligand and decomposition weren't calculated, so a value doesn't show that it can be sublimed. In a check against measurements, rev-vdW-DF2 met our marks for enthalpies and temperatures, but missed our mark for changes between like compounds. They're mostly halides, carbonyls, cyclopentadienyls and β-diketonates, with no amide or alkoxide. Some vibrations, single points and gases' shapes were redone after its first scores. On 69 measured crystals the enthalpy's mean error was 13% in rev-vdW-DF2, 13% in r²SCAN-D4, 19% in r²SCAN+rVV10 and 11% in PBE0-D4, with biases of +8%, +3%, +17% and +3%. Part of that is the measurements', as two of one compound differ by 13% on average, in the 39 that have several. In rev-vdW-DF2 the change between 92 like pairs was off by 14 kJ/mol (81% of its mean size), with the right sign in 40 of the 53 changes of 10 kJ/mol or more. On 29, the kelvins at which a measured pressure is reached were off by 8%, 12%, 8% and 12%, in that order of methods, and the pressures by a mean 1.0, 1.6, 1.0 and 1.7 powers of ten. For the 16 metal-organics, hypothetical packings included, log10 of the calculated pressure over the measured one averaged +1.2, +1.9, +0.1 and +2.4, and 9 M(acac)3's entropies of sublimation were 12 to 20% too high, which r²SCAN+rVV10's high enthalpies offset. Hypothetical packings were off by 24% in 25 enthalpies and 15% in 6 temperatures, in rev-vdW-DF2. The worst temperature, ZrBr4's, was off by -44%."], "members": [{"member": "Hf(C5H5)2Cl2 (C5H5 is c1cc[cH-]c1) in P-1, hypothetical, packed as its analogue in COD 2003328", "rev-vdW-DF2": 113.6, "r²SCAN-D4": 97.0, "r²SCAN+rVV10": 114.9, "PBE0-D4": 100.3}, {"member": "Hf(C5H4Me)2Cl2 (C5H4Me is Cc1cc[cH-]c1) in Pnma, COD 2214811", "rev-vdW-DF2": 122.7, "r²SCAN-D4": 106.1, "r²SCAN+rVV10": 126.7, "PBE0-D4": 105.5}, {"member": "Hf(C9H13)(C5H5)Cl2 (C9H13 is CCCCc1ccc[cH-]1; C5H5 is c1cc[cH-]c1) in Pna2_1, hypothetical, packed as its analogue in COD 1504419", "rev-vdW-DF2": 129.4, "r²SCAN-D4": 109.8, "r²SCAN+rVV10": 130.2, "PBE0-D4": 112.1}, {"member": "Hf(C8H11)2Cl2 (C8H11 is Cc1c[c-](C)cc1C) in C2/c, hypothetical, packed as its analogue in COD 2102347", "rev-vdW-DF2": 136.7, "r²SCAN-D4": 117.0, "r²SCAN+rVV10": 140.5, "PBE0-D4": 114.3}, {"member": "Hf(C5H4tBu)2Cl2 (C5H4tBu is CC(C)(C)c1cc[cH-]c1) in P2_1, hypothetical, packed as its analogue in COD 4509232", "rev-vdW-DF2": 142.1, "r²SCAN-D4": 119.6, "r²SCAN+rVV10": 143.2, "PBE0-D4": 119.4}, {"member": "Hf(C8H8F3)2Cl2 (C8H8F3 is FC(F)(F)CC[c-]1cccc1) in C2/c, hypothetical, packed as its analogue in COD 4073557", "rev-vdW-DF2": 157.5, "r²SCAN-D4": 140.2, "r²SCAN+rVV10": 168.3, "PBE0-D4": 134.8}], "agreement": {"margin": 2.0, "all methods": {"on_each_member's_sign": {"agree": 6, "disagree": 0}, "on_each_pair's_order": {"agree": 15, "disagree": 0}}, "r²SCAN-D4 against rev-vdW-DF2": {"on_each_member's_sign": {"agree": 6, "disagree": 0}, "on_each_pair's_order": {"agree": 15, "disagree": 0}, "mean_difference": -18.7, "mean_absolute_difference_as_percent_of_the_mean_size": 14.0, "mean_absolute_difference_in_changes_between_members_as_percent_of_their_mean_size": 14.4}, "r²SCAN+rVV10 against rev-vdW-DF2": {"on_each_member's_sign": {"agree": 6, "disagree": 0}, "on_each_pair's_order": {"agree": 15, "disagree": 0}, "mean_difference": 3.63, "mean_absolute_difference_as_percent_of_the_mean_size": 2.7, "mean_absolute_difference_in_changes_between_members_as_percent_of_their_mean_size": 21.5}, "PBE0-D4 against rev-vdW-DF2": {"on_each_member's_sign": {"agree": 6, "disagree": 0}, "on_each_pair's_order": {"agree": 15, "disagree": 0}, "mean_difference": -19.3, "mean_absolute_difference_as_percent_of_the_mean_size": 14.4, "mean_absolute_difference_in_changes_between_members_as_percent_of_their_mean_size": 24.1}}}, {"quantity": "the temperature at which the crystal's vapour pressure is 133 Pa, in K", "methods_and_checks": ["Plane-wave PAW DFT in VASP 6.6.1, at 520 eV, without spin–orbit coupling. rev-vdW-DF2 relaxed the crystal, with its cell and in its starting symmetry unless a mode at Γ proved clearly unstable, and the free molecule. r²SCAN-D4, r²SCAN+rVV10 and, in all but the dearest crystals, PBE0-D4 are single points on those structures. The compound is taken to stay this crystal and to evaporate whole: melting, other crystal forms, the loss of a ligand and decomposition weren't calculated, so a value doesn't show that it can be sublimed. Every method shares rev-vdW-DF2's harmonic vibrations. The crystal has no thermal expansion or disorder, which overstates the entropy of sublimation and the pressure. The gas is ideal, with one conformer and any mirror image. Above its melting point the real pressure is the liquid's, which is lower. In a check against measurements, rev-vdW-DF2 met our marks for enthalpies and temperatures, but missed our mark for changes between like compounds. They're mostly halides, carbonyls, cyclopentadienyls and β-diketonates, with no amide or alkoxide. Some vibrations, single points and gases' shapes were redone after its first scores. On 69 measured crystals the enthalpy's mean error was 13% in rev-vdW-DF2, 13% in r²SCAN-D4, 19% in r²SCAN+rVV10 and 11% in PBE0-D4, with biases of +8%, +3%, +17% and +3%. Part of that is the measurements', as two of one compound differ by 13% on average, in the 39 that have several. In rev-vdW-DF2 the change between 92 like pairs was off by 14 kJ/mol (81% of its mean size), with the right sign in 40 of the 53 changes of 10 kJ/mol or more. On 29, the kelvins at which a measured pressure is reached were off by 8%, 12%, 8% and 12%, in that order of methods, and the pressures by a mean 1.0, 1.6, 1.0 and 1.7 powers of ten. For the 16 metal-organics, hypothetical packings included, log10 of the calculated pressure over the measured one averaged +1.2, +1.9, +0.1 and +2.4, and 9 M(acac)3's entropies of sublimation were 12 to 20% too high, which r²SCAN+rVV10's high enthalpies offset. Hypothetical packings were off by 24% in 25 enthalpies and 15% in 6 temperatures, in rev-vdW-DF2. The worst temperature, ZrBr4's, was off by -44%."], "members": [{"member": "Hf(C5H5)2Cl2 (C5H5 is c1cc[cH-]c1) in P-1, hypothetical, packed as its analogue in COD 2003328", "rev-vdW-DF2": 420.0, "r²SCAN-D4": 354.0, "r²SCAN+rVV10": 425.0, "PBE0-D4": 367.0}, {"member": "Hf(C5H4Me)2Cl2 (C5H4Me is Cc1cc[cH-]c1) in Pnma, COD 2214811", "rev-vdW-DF2": 431.0, "r²SCAN-D4": 369.0, "r²SCAN+rVV10": 446.0, "PBE0-D4": 367.0}], "agreement": {"margin": 5.0, "all methods": {"on_each_member's_sign": {"agree": 2, "disagree": 0}, "on_each_pair's_order": {"agree": 0, "disagree": 0, "too_close_to_tell": 1}}, "r²SCAN-D4 against rev-vdW-DF2": {"on_each_member's_sign": {"agree": 2, "disagree": 0}, "on_each_pair's_order": {"agree": 1, "disagree": 0}, "mean_difference": -64.0, "mean_absolute_difference_as_percent_of_the_mean_size": 15.0, "mean_absolute_difference_in_changes_between_members_as_percent_of_their_mean_size": 36.4}, "r²SCAN+rVV10 against rev-vdW-DF2": {"on_each_member's_sign": {"agree": 2, "disagree": 0}, "on_each_pair's_order": {"agree": 1, "disagree": 0}, "mean_difference": 10.0, "mean_absolute_difference_as_percent_of_the_mean_size": 2.4, "mean_absolute_difference_in_changes_between_members_as_percent_of_their_mean_size": 90.9}, "PBE0-D4 against rev-vdW-DF2": {"on_each_member's_sign": {"agree": 2, "disagree": 0}, "on_each_pair's_order": {"agree": 0, "disagree": 0, "too_close_to_tell": 1}, "mean_difference": -58.5, "mean_absolute_difference_as_percent_of_the_mean_size": 13.7, "mean_absolute_difference_in_changes_between_members_as_percent_of_their_mean_size": 100.0}}}]}